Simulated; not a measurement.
{"material": "amorphous Zr₈₀Te₂₀ oxide", "family": "optical oxide films and glasses", "design": {"base": "Zr", "second": "Te", "second_percent": 20, "third": null, "third_percent": 0, "fourth": null, "fourth_percent": 0}, "nominal_atomic_percent": {"O": 66.67, "Te": 6.67, "Zr": 26.67}, "method": "One cell of this glass, which learned potentials quenched from the melt and DFT then relaxed. One cell's values scatter about the glass's. Springs kept the hot anions from pairing. So fast a quench leaves more disorder than a real glass has, and the composition may really crystallise or unmix. VASP then calculated the cells in r²SCAN+rVV10 at one k-point, without spin. A cell counts as relaxed if no force is over 0.15 eV/Å. A learned potential proposes how the ions follow a strain or a field, and directions in which it slides are pinned. That can leave one cell's modulus a fifth too high. The moduli are Voigt's averages, an upper bound. Neighbours are counted within 1.32 times the cation's usual distance to its three nearest anions, and their means are over the cations. The mean bond length averages each kind of bond's median. The formation energy is from the elements' crystals and molecules, whose runs had their own cutoff and k-meshes, with no correction. The electrons' responses are plain r²SCAN's. The spectrum is of independent electrons on a finer mesh, with the empty bands raised by HSE06's shift. Tauc's line is fitted where α is 30,000 to 200,000 per cm, and no gap is given where it ends well below the cells' lowest transitions. The index is at 633 nm, from ε∞ in a finite field, with that spectrum's dispersion.", "check_against_measurements": {"summary": "Against measurements on dense films and bulk glasses of oxides and oxynitrides, this method's mean error, and its root-mean-square error in a change, were: density 1% low and 5% (45 cases); Young's modulus 18% low and 21% (29 cases); index 1% high and 3% (34 cases); dielectric constant κ 3% low and 37% (76 cases); Tauc gap 13% low and 23% (31 cases, and 1 with no value). Over amorphous materials of all sorts, they were 1% high and 2% for 50 bond lengths, and 1% high and 13% for 53 coordination numbers. No formation energy or thermal conductivity was compared.", "properties": {"density": {"bar": "met", "least_change_taken_as_resolved": "12%"}, "Young's modulus": {"bar": "missed, with an error in a change of 21% (23% among films), against a bar of 11% and 64% for predicting no change", "least_change_taken_as_resolved": "26%"}, "refractive index": {"bar": "missed, with an error in a change of 4.1% among films, against a bar of 3.5% and 19% for predicting no change", "least_change_taken_as_resolved": "7%"}, "dielectric constant κ": {"bar": "missed, with an error in a change of 37% (45% among films), against a bar of 15% and 90% for predicting no change", "least_change_taken_as_resolved": "57%"}, "Tauc gap": {"bar": "missed, with an error in a change of 23%, against a bar of 9% and 39% for predicting no change", "least_change_taken_as_resolved": "26%"}, "mean bond length": {"bar": "missed, with an error in a change of 2.7% among films, against a bar of 2% and 22% for predicting no change", "least_change_taken_as_resolved": "4%"}, "mean coordination number": {"bar": "missed, with an error in a change of 13% (15% among films), against a bar of 10% and 69% for predicting no change", "least_change_taken_as_resolved": "17%"}}}, "caution": "Some of these results are doubtful; see the notes after them.", "atoms_in_the_cell": {"O": 66, "Te": 6, "Zr": 27}, "density_g_per_cm3": 5.653, "youngs_modulus_gpa": 109.983, "mean_coordination": 6.455, "mean_bond_length_angstrom": 2.134, "formation_energy_ev_per_atom": -3.208, "static_dielectric_constant": 24.293, "refractive_index": 2.213, "bulk_modulus_gpa": 109.84, "shear_modulus_gpa": 41.25, "electronic_dielectric_constant": 4.701, "hse06_gap_between_levels_at_gamma_ev": 4.414, "failures": [], "structure_from_the_learned_potential": {"cubic_cell_side_angstrom": 10.808, "positions_angstrom": {"O": [[8.765, 7.9, 5.818], [4.826, 0.002, 9.165], [5.565, 7.295, 1.098], [4.214, 2.453, 8.521], [7.444, 4.308, 8.201], [3.092, 0.041, 7.177], [3.145, 2.821, 6.053], [10.388, 0.133, 9.556], [8.363, 4.963, 5.944], [6.43, 6.715, 4.988], [9.897, 1.279, 2.932], [4.148, 5.37, 5.888], [10.171, 9.29, 7.443], [4.145, 1.89, 3.704], [5.243, 0.754, 5.668], [6.326, 2.156, 10.408], [9.604, 3.025, 8.989], [7.556, 8.453, 3.091], [7.562, 1.602, 8.241], [1.428, 1.706, 8.618], [3.639, 5.744, 0.935], [2.874, 3.697, 2.352], [0.673, 5.718, 1.676], [2.467, 10.719, 3.147], [1.04, 7.505, 5.276], [10.113, 8.17, 3.471], [1.658, 8.547, 1.872], [9.905, 1.024, 7.015], [0.428, 5.321, 10.075], [6.248, 4.871, 0.147], [2.204, 10.084, 9.478], [9.629, 9.676, 1.193], [8.317, 2.179, 5.077], [1.515, 2.012, 4.13], [6.263, 2.99, 6.476], [2.827, 5.054, 9.421], [2.194, 8.237, 7.425], [3.53, 9.266, 4.767], [3.057, 7.187, 3.553], [2.21, 2.748, 10.731], [8.32, 9.02, 9.311], [5.562, 4.1, 4.325], [7.619, 5.516, 2.603], [8.877, 1.984, 0.569], [1.795, 5.209, 4.498], [0.384, 3.032, 1.399], [0.989, 10.693, 5.637], [1.216, 0.616, 0.702], [6.473, 3.026, 2.21], [10.111, 5.728, 4.064], [3.145, 7.576, 9.685], [6.894, 10.095, 7.32], [9.059, 4.465, 0.583], [6.638, 10.098, 0.785], [8.609, 6.231, 9.585], [0.174, 7.904, 9.86], [9.281, 10.452, 4.653], [6.993, 7.204, 7.401], [10.562, 3.314, 6.042], [5.082, 5.323, 8.229], [10.51, 6.382, 7.51], [3.947, 1.054, 0.953], [6.927, 0.675, 3.024], [1.965, 5.535, 7.053], [5.636, 8.153, 9.568], [4.668, 8.13, 6.814]], "Te": [[9.835, 6.227, 0.254], [5.905, 4.926, 2.109], [6.939, 8.311, 0.211], [3.384, 9.009, 2.814], [9.402, 2.988, 2.119], [6.453, 8.523, 6.053]], "Zr": [[3.031, 7.177, 5.74], [4.686, 6.237, 10.137], [0.131, 5.245, 5.838], [5.939, 1.196, 1.207], [8.325, 6.81, 4.013], [8.508, 10.148, 2.786], [3.505, 4.202, 7.628], [3.417, 3.884, 4.367], [1.038, 10.704, 7.773], [1.485, 6.666, 8.743], [0.516, 9.568, 0.293], [6.286, 2.166, 4.448], [8.607, 3.067, 6.972], [2.074, 4.643, 0.64], [3.11, 0.666, 5.133], [5.646, 1.201, 7.607], [7.717, 3.547, 9.99], [10.425, 1.456, 4.962], [8.686, 10.713, 8.289], [0.102, 2.083, 10.193], [3.869, 9.084, 8.521], [10.444, 8.989, 5.368], [8.937, 7.529, 8.052], [3.183, 1.178, 9.761], [0.942, 6.86, 3.242], [6.365, 5.187, 6.472], [2.241, 1.748, 2.14]]}}, "structure_relaxed_by_dft": {"cubic_cell_side_angstrom": 10.797, "positions_angstrom": {"O": [[8.726, 7.901, 5.812], [4.826, 10.793, 9.18], [5.521, 7.355, 1.087], [4.19, 2.439, 8.51], [7.457, 4.328, 8.176], [3.112, 0.033, 7.189], [3.137, 2.807, 6.045], [10.373, 0.122, 9.553], [8.363, 4.959, 5.916], [6.413, 6.714, 4.979], [9.904, 1.281, 2.931], [4.142, 5.353, 5.883], [10.151, 9.257, 7.451], [4.143, 1.9, 3.703], [5.236, 0.744, 5.658], [6.29, 2.223, 10.364], [9.591, 3.015, 8.982], [7.554, 8.474, 3.109], [7.545, 1.596, 8.231], [1.424, 1.683, 8.607], [3.654, 5.71, 0.923], [2.872, 3.689, 2.345], [0.675, 5.713, 1.677], [2.521, 10.694, 3.135], [1.024, 7.476, 5.279], [10.123, 8.187, 3.467], [1.681, 8.546, 1.884], [9.9, 1.01, 7.018], [0.407, 5.321, 10.069], [6.264, 4.911, 0.155], [2.197, 10.052, 9.482], [9.636, 9.668, 1.19], [8.303, 2.167, 5.079], [1.522, 1.992, 4.129], [6.241, 2.988, 6.47], [2.788, 5.047, 9.398], [2.168, 8.245, 7.422], [3.532, 9.24, 4.767], [3.056, 7.173, 3.566], [2.205, 2.75, 10.706], [8.294, 8.994, 9.302], [5.569, 4.105, 4.312], [7.599, 5.53, 2.588], [8.825, 1.989, 0.608], [1.781, 5.192, 4.476], [0.375, 3.013, 1.394], [0.996, 10.659, 5.638], [1.245, 0.606, 0.694], [6.474, 3.041, 2.199], [10.093, 5.744, 4.041], [3.131, 7.566, 9.671], [6.873, 10.076, 7.314], [9.063, 4.46, 0.598], [6.683, 10.105, 0.767], [8.601, 6.214, 9.593], [0.163, 7.879, 9.872], [9.267, 10.442, 4.665], [6.961, 7.194, 7.386], [10.552, 3.308, 6.025], [5.075, 5.294, 8.229], [10.488, 6.375, 7.496], [3.968, 1.074, 0.946], [6.944, 0.714, 3.001], [1.959, 5.546, 7.025], [5.642, 8.142, 9.543], [4.657, 8.112, 6.814]], "Te": [[9.823, 6.219, 0.272], [5.894, 4.921, 2.112], [6.926, 8.308, 0.204], [3.414, 8.982, 2.82], [9.403, 2.984, 2.133], [6.428, 8.504, 6.039]], "Zr": [[3.02, 7.163, 5.742], [4.675, 6.239, 10.114], [0.121, 5.247, 5.818], [5.965, 1.207, 1.162], [8.305, 6.811, 3.997], [8.514, 10.164, 2.778], [3.49, 4.183, 7.627], [3.403, 3.878, 4.364], [1.04, 10.659, 7.774], [1.469, 6.66, 8.727], [0.534, 9.545, 0.297], [6.274, 2.157, 4.435], [8.601, 3.057, 6.958], [2.068, 4.631, 0.632], [3.116, 0.653, 5.136], [5.631, 1.192, 7.6], [7.718, 3.587, 9.974], [10.425, 1.448, 4.975], [8.671, 10.698, 8.287], [0.103, 2.07, 10.176], [3.871, 9.075, 8.52], [10.426, 8.979, 5.375], [8.902, 7.498, 8.042], [3.173, 1.165, 9.761], [0.947, 6.87, 3.23], [6.351, 5.167, 6.46], [2.258, 1.737, 2.141]]}}, "notes_on_the_results": {"known_limit": "In the comparison with measurements, five of nine films with much La or Zr had a calculated κ of 1.6 to 1.8 times the measured one, though two of LaLuO₃ had a third too little. So a rise in κ that comes from adding either may not be real. "}, "run_times": ["melt and quench on the learned potential PET-MAD-S 1.6 (with VASP's single points, to correct its pressure), 6 runs (99 to 102 atoms): 7,206 to 8,505 s each on 4 vCPUs (AMD EPYC).", "r²SCAN+rVV10 relaxation in VASP, 6 runs (99 to 102 atoms): 477 to 979 s each on 16 vCPUs (AMD EPYC, Intel Xeon).", "r²SCAN response to a field in VASP, 4 runs (99 to 102 atoms): 1,332 to 3,825 s each on 16 vCPUs (AMD EPYC, Intel Xeon).", "r²SCAN+rVV10 force constants in VASP, 4 runs (99 to 102 atoms): 451 to 708 s each on 16 vCPUs (AMD EPYC, Intel Xeon).", "r²SCAN+rVV10 elastic constants in VASP, 5 runs (99 to 102 atoms): 743 to 1,941 s each on 16 vCPUs (AMD EPYC, Intel Xeon).", "HSE06 levels in VASP, 4 runs (99 to 102 atoms): 204 to 379 s each on 16 vCPUs (AMD EPYC, Intel Xeon).", "r²SCAN optical spectrum in VASP, 4 runs (99 to 102 atoms): 691 to 1,990 s each on 16 vCPUs (AMD EPYC, Intel Xeon).", "r²SCAN+rVV10 elastic constants in VASP, with no result: 1,128 s on 16 vCPUs (AMD EPYC)."]}